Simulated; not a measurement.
{"formula": "Sr2GeO4", "space_group": "Fddd", "property": "electric field gradients and quadrupole couplings", "method": {"name": "r²SCAN", "program": "dft", "known_error": "In our tests on 74 crystals, 83 quadrupole couplings of various elements lay typically 10% from the measured ones, and within 25% four times in five, though small ones can be far off."}, "notes": ["The gradients are for atoms at rest. Vzz is the tensor's principal value of largest size. A coupling is the size of eQVzz/h, for the isotope's tabulated quadrupole moment Q (Stone, IAEA, INDC(NDS)-0833, 2021).", "The remaining notes are on the crystal's structure and ground state.", "The gap in r²SCAN is typically 20 to 30% too narrow, by our tests."], "structure": {"origin_choice": 2, "cell": {"a": 6.574, "b": 10.463, "c": 13.05}, "sites": [["Sr", "16f", 0.125, 0.439, 0.125], ["Ge", "8a", 0.125, 0.125, 0.125], ["O", "32h", 0.0327, 0.2689, 0.4441]], "relaxed_in": "r²SCAN", "starting_structure": "a calculated one from the Alexandria database"}, "values": {"sites": {"Sr": {"Vzz_1e21_V_per_m2": -10.1, "asymmetry": 0.5, "isotope": "87Sr", "quadrupole_coupling_size_MHz": 74.5, "highest_NQR_line_MHz": 12.2}, "Ge": {"Vzz_1e21_V_per_m2": 4.98, "asymmetry": 0.55, "isotope": "73Ge", "quadrupole_coupling_size_MHz": 23.6, "highest_NQR_line_MHz": 3.84}, "O": {"Vzz_1e21_V_per_m2": 8.18, "asymmetry": 0.2, "Vzz_axis": "towards a neighbouring Ge", "isotope": "17O", "quadrupole_coupling_size_MHz": 5.06, "highest_NQR_line_MHz": 1.51}}}, "ground_state": {"method": "r²SCAN", "program": "dft", "energy_above_hull_meV_per_atom": 22, "magnetic_order": "none"}, "notes_on_the_results": {"notes": ["By Löwdin's projections, O's p orbital along the axis of Vzz holds 1.55 electrons, and the two across it 1.75 each on average. These counts move charge from anions to cations, so they compare only between sites with like neighbours, and to about 0.03 electron. In our tests such counts followed large changes of a gradient, but not always those of about 10%.", "The remaining notes are on the crystal's structure and ground state.", "The crystal lies 22 meV per atom above another structure of this formula, one from the Materials Project in space group Pna2_1."]}, "run_times": {"this_property": ["r²SCAN single point with electric field gradients (14 atoms, 192 k-points): 13 s on 4 vCPUs (AMD EPYC).", "r²SCAN single point (14 atoms, 192 k-points): 17 s on 4 vCPUs (AMD EPYC).", "Together these used 2.0 vCPU-minutes."]}}